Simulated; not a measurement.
{"formula": "LiF", "space_group": "Fm-3m", "property": "relaxed structure and ground state", "method": {"name": "PBE", "program": "dft", "in_general": "The crystal is relaxed with density functional theory in a plane-wave PAW code, using PBE, a GGA functional, with spin. DFT starts from a learned potential's guess (PET-MAD or PET-OMat) where that lies near the starting structure, and from the starting structure too where the guess goes far. A few collinear magnetic orders are tried wherever a moment survives, and the relaxation keeps the starting symmetry unless such an order lowers it. All this is at 0 K, for perfectly ordered crystals, without zero-point energy, spin–orbit coupling, a Hubbard U or long-range dispersion forces."}, "values": {"volume_Å3_per_atom": 8.42, "density_g_per_cm3": 2.56, "formation_energy_eV_per_atom": -2.944, "band_gap_eV": 8.83, "least_direct_gap_eV": 8.83, "magnetic_order": "none"}, "structure": {"cell": {"a": 4.068}, "sites": [["Li", "4a", 0, 0, 0], ["F", "4b", 0.5, 0.5, 0.5]], "relaxed_in": "PBE", "starting_structure": "a measured one from the Crystallography Open Database", "before_relaxation": {"space_group": "Fm-3m", "cell": {"a": 4.028}, "sites": [["Li", "4a", 0, 0, 0], ["F", "4b", 0.5, 0.5, 0.5]]}}, "measured": ["Measured at an unlisted temperature: a = 4.028 Å (Ott, Zeitschrift für Kristallographie, 1926; COD 1010990). Cells that old were often given in kX units, and so may be 0.2% too short. The relaxed volume is 3.0% larger."], "notes_on_the_results": {"notes": ["Relaxed LiF: space group Fm-3m, 2 atoms in the primitive cell, 8.42 Å³ per atom, 2.56 g/cm³", "Neighbours: Li has 6 F at 2.03 Å [LiF₆ octahedron]. F has 6 Li at 2.03 Å. The shortest Li–Li distance is 2.88 Å.", "Formation energy: −2.944 eV per atom, from bcc Li (space group Im-3m) and F₂ molecules.", "Magnetism: no moments survive from a start with parallel spins.", "Band gap (PBE): 8.83 eV, direct, at Γ."]}, "run_times": {"this_calculation": ["PBE single point, 2 runs (2 atoms): 3 s (8×8×8 k-mesh, spin-polarised) and 3 s (13×13×13 k-mesh) on 4 vCPUs (Intel Xeon).", "PBE relaxation (2 atoms, 8×8×8 k-mesh, 5 steps): 4 s on 4 vCPUs (Intel Xeon).", "PBE single point with band energies, 2 runs (2 atoms, 8×8×8 k-mesh): 1 s (bands at 9 k-points) and 2 s (bands at 109 k-points) on 4 vCPUs.", "Together these used 52 vCPU-seconds."]}}